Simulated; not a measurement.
{"formula": "Sr3VN3", "space_group": "P6_3/m", "property": "electric field gradients and quadrupole couplings", "method": {"name": "r²SCAN", "program": "dft", "known_error": "In our tests on 74 crystals, 83 quadrupole couplings of various elements lay typically 10% from the measured ones, and within 25% four times in five, though small ones can be far off."}, "notes": ["The gradients are for atoms at rest. Vzz is the tensor's principal value of largest size. A coupling is the size of eQVzz/h, for the isotope's tabulated quadrupole moment Q (Stone, IAEA, INDC(NDS)-0833, 2021)."], "caution": "The crystal's structure or ground state is in some doubt; see the notes after the results.", "structure": {"cell": {"a": 7.706, "c": 5.368}, "sites": [["Sr", "6h", 0.3693, 0.0946, 0.25], ["V", "2c", "1/3", "2/3", 0.25], ["N", "6h", 0.1235, 0.7094, 0.25]], "relaxed_in": "r²SCAN", "starting_structure": "a calculated one from the Alexandria database"}, "values": {"sites": {"Sr": {"Vzz_1e21_V_per_m2": 9.77, "asymmetry": 0.01, "isotope": "87Sr", "quadrupole_coupling_size_MHz": 72.1, "highest_NQR_line_MHz": 12.0}, "V": {"Vzz_1e21_V_per_m2": 12.9, "asymmetry": 0.0, "Vzz_axis": "along c", "isotope": "51V", "quadrupole_coupling_size_MHz": 16.2, "highest_NQR_line_MHz": 3.47}, "N": {"Vzz_1e21_V_per_m2": 2.8, "asymmetry": 0.76, "isotope": "14N", "quadrupole_coupling_size_MHz": 1.38, "highest_NQR_line_MHz": 1.3}}}, "ground_state": {"method": "r²SCAN", "program": "dft", "energy_above_hull_meV_per_atom": 70, "magnetic_order": "none"}, "notes_on_the_results": {"notes": ["By Löwdin's projections, V's d orbitals hold 3.65 electrons, and dxy + dx²−y² − (dxz + dyz)/2 − dz² is −0.27, with z along the axis of Vzz. These counts move charge from anions to cations, so they compare only between sites with like neighbours, and to about 0.03 electron. A positive imbalance makes Vzz more positive, but uneven p orbitals, which aren't counted, often outweigh it.", "The remaining notes are on the crystal's structure and ground state.", "In r²SCAN, a gap as narrow as this crystal's is often half the real one, or less."]}, "run_times": {"this_property": ["r²SCAN single point with electric field gradients (14 atoms, 175 k-points): 12 s on 4 vCPUs (AMD EPYC).", "r²SCAN single point (14 atoms, 175 k-points): 11 s on 4 vCPUs (AMD EPYC).", "Together these used 92 vCPU-seconds."]}}